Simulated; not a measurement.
{"formula": "LiGa(SeO3)2", "space_group": "I-42d", "property": "spin–orbit splittings at the band edges", "method": {"name": "r²SCAN with spin–orbit coupling", "program": "dft", "known_error": "In our tests on 11 semiconductors with no atom heavier than tellurium, r²SCAN's split-off energies were typically 5% under the measured ones (in Carrier and Wei, arXiv:cond-mat/0403409), while its gaps are usually too narrow, and its spin splittings have had only one test against measurement (Sakano et al., arXiv:1205.3005)."}, "notes": ["The bands, and so the gap, were made self-consistent with spin–orbit coupling, with no atom moved.", "Coordinates of k are in the reciprocal axes of the conventional cell.", "The remaining notes are on the crystal's structure and ground state.", "The gap in r²SCAN is typically 20 to 30% too narrow, by our tests."], "values": {"r²SCAN_gap_without_the_coupling_eV": 5.06, "r²SCAN_gap_with_the_coupling_eV": 5.04, "valence_top_at": "near k = (0.42, 0.42, 0.5)", "conduction_bottom_at": "near k = (0.38, 0.12, 0)", "valence_spin_splitting_meV": 3, "conduction_spin_splitting_meV": 24}, "structure": {"cell": {"a": 10.565, "c": 9.878}, "sites": [["Li", "8d", 0.0645, 0.25, 0.125], ["Ga", "8d", 0.788, 0.25, 0.125], ["Se", "16e", 0.0536, 0.7254, 0.841], ["O", "16e", 0.0726, 0.7061, 0.253], ["O", "16e", 0.0825, 0.2046, 0.7906], ["O", "16e", 0.1596, 0.6827, 0.4978]], "relaxed_in": "r²SCAN", "starting_structure": "a measured one from the Crystallography Open Database"}, "ground_state": {"method": "r²SCAN", "program": "dft", "energy_above_hull_meV_per_atom": 0, "magnetic_order": "none"}, "notes_on_the_results": {"notes": ["Without the coupling, neither edge is a threefold level that lies clear of the other bands, so no split-off energy is given.", "Spins at the valence edge: the band's two branches lie 3.1 meV apart. The edge is a valley away from the k-points at which time reversal makes them meet, so it has no linear coefficient.", "Spins at the conduction edge: the band's two branches lie 24 meV apart. The edge is a valley away from the k-points at which time reversal makes them meet, so it has no linear coefficient. Of such points the band comes nearest to the edge at the zone-boundary point k = (0.5, 0.5, 0), 52 meV higher, near which its branches part by 2αk, with α of 0.47 eV Å along [1 1 0] and next to nothing across it."]}, "run_times": {"this_property": ["r²SCAN+SOC single point with band energies (40 atoms, 3×3×3 k-mesh, with a search for the band edges over many further k-points): 1.9 min on 16 vCPUs (AMD EPYC)."]}}